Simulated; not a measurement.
{"formula": "Sr2Ti6O13", "space_group": "C2/m", "property": "shifts of the vibrations at Γ with pressure", "method": {"name": "harmonic modes at Γ, from force constants by displacements in r²SCAN+U, in cells with 2% less and more volume, with the shape and atoms relaxed, in the same magnetic order", "program": "The DFT code, with our own scripts for the modes and their slopes", "known_error": "We haven't tested a magnet's slopes against measurement, but in 14 insulators without moments, half of 62 measured slopes, all under 10 cm⁻¹ per GPa, were met within 0.4."}, "notes": ["A Grüneisen parameter is −d ln ν/d ln V, and a slope is that times the frequency over the bulk modulus, both at zero pressure and 0 K.", "In our tests, two codes' Grüneisen parameters differed by up to 0.15 for lines above 170 cm⁻¹, and mostly by up to 0.4 for those from 90 to 150, and none under 90 was compared. For a line near 90 cm⁻¹ that pressure softens fast, they were −5.9 and −4.4.", "Polar modes are taken at their transverse frequencies.", "The magnetic order lowers the symmetry, and so splits some lines. Their means are given.", "The cell's angles change too, so the axes' changes needn't add up to the volume's.", "The remaining notes are on the crystal's structure and ground state.", "r²SCAN+U can choose the wrong magnetic order, or give one to a crystal that really has none.", "A U can give moments to a compound with one d electron that really has none, as it does the metal SrVO₃, and VO₂, whose ions really pair."], "structure": {"cell": {"a": 14.824, "b": 3.894, "c": 9.112, "beta": 98.34}, "sites": [["Sr", "4i", 0.4514, 0, 0.2212], ["Ti", "4i", 0.1209, 0, 0.0982], ["Ti", "4i", 0.1644, 0, 0.4436], ["Ti", "4i", 0.2446, 0, 0.7746], ["O", "2a", 0, 0, 0], ["O", "4i", 0.0648, 0, 0.2995], ["O", "4i", 0.1249, 0, 0.6205], ["O", "4i", 0.1656, 0, 0.9152], ["O", "4i", 0.2362, 0, 0.2493], ["O", "4i", 0.3005, 0, 0.5692], ["O", "4i", 0.376, 0, 0.8863]], "relaxed_in": "r²SCAN+U (U = 1.4 eV on Ti)", "starting_structure": "a measured one from the Crystallography Open Database"}, "values": {"highest_mode_slope_cm-1_per_GPa": 8.3, "highest_mode_gruneisen_parameter": 1.22, "least_gruneisen_parameter_of_modes_from_50_cm-1": -0.7, "modes": [{"frequency_cm-1": 62, "symmetry": "Bu", "allowed_in": "infrared", "gruneisen_parameter": 6.6, "slope_cm-1_per_GPa": 3.2, "kinetic_energy_and_motion": "Sr 68%, O 21%"}, {"frequency_cm-1": 77, "symmetry": "Ag", "allowed_in": "Raman", "gruneisen_parameter": 3.3, "slope_cm-1_per_GPa": 2.0, "kinetic_energy_and_motion": "Sr 96%"}, {"frequency_cm-1": 83, "symmetry": "Bg", "allowed_in": "Raman", "gruneisen_parameter": 4.1, "slope_cm-1_per_GPa": 2.7, "kinetic_energy_and_motion": "Sr 96%"}, {"frequency_cm-1": 91, "symmetry": "Ag", "allowed_in": "Raman", "gruneisen_parameter": 3.2, "slope_cm-1_per_GPa": 2.3, "kinetic_energy_and_motion": "Sr 94%"}, {"frequency_cm-1": 94, "symmetry": "Au", "allowed_in": "infrared", "gruneisen_parameter": 5.5, "slope_cm-1_per_GPa": 4.1, "kinetic_energy_and_motion": "Sr 70%, Ti 16%"}, {"frequency_cm-1": 122, "symmetry": "Bu", "allowed_in": "infrared", "gruneisen_parameter": 2.1, "slope_cm-1_per_GPa": 2.0, "kinetic_energy_and_motion": "Sr 69%, O 22%"}, {"frequency_cm-1": 132, "symmetry": "Au", "allowed_in": "infrared", "gruneisen_parameter": 1.2, "slope_cm-1_per_GPa": 1.3, "kinetic_energy_and_motion": "Ti 68%, O 31%"}, {"frequency_cm-1": 134, "symmetry": "Bu", "allowed_in": "infrared", "gruneisen_parameter": -0.7, "slope_cm-1_per_GPa": -0.7, "kinetic_energy_and_motion": "O 63%, Ti 35%"}, {"frequency_cm-1": 141, "symmetry": "Ag", "allowed_in": "Raman", "gruneisen_parameter": 1.2, "slope_cm-1_per_GPa": 1.3, "kinetic_energy_and_motion": "Ti 59%, O 38%"}, {"frequency_cm-1": 159, "symmetry": "Bg", "allowed_in": "Raman", "gruneisen_parameter": 1.0, "slope_cm-1_per_GPa": 1.3, "kinetic_energy_and_motion": "Ti 75%, O 22%"}, {"frequency_cm-1": 169, "symmetry": "Bg", "allowed_in": "Raman", "gruneisen_parameter": 1.7, "slope_cm-1_per_GPa": 2.3, "kinetic_energy_and_motion": "Ti 80%, O 19%"}, {"frequency_cm-1": 172, "symmetry": "Ag", "allowed_in": "Raman", "gruneisen_parameter": 2.3, "slope_cm-1_per_GPa": 3.1, "kinetic_energy_and_motion": "Ti 56%, O 43%"}, {"frequency_cm-1": 174, "symmetry": "Bu", "allowed_in": "infrared", "gruneisen_parameter": 0.4, "slope_cm-1_per_GPa": 0.6, "kinetic_energy_and_motion": "Ti 52%, O 44%"}, {"frequency_cm-1": 188, "symmetry": "Bg", "allowed_in": "Raman", "gruneisen_parameter": 0.78, "slope_cm-1_per_GPa": 1.1, "kinetic_energy_and_motion": "Ti 57%, O 43%"}, {"frequency_cm-1": 197, "symmetry": "Au", "allowed_in": "infrared", "gruneisen_parameter": 1.06, "slope_cm-1_per_GPa": 1.6, "kinetic_energy_and_motion": "Ti 81%, O 19%"}, {"frequency_cm-1": 212, "symmetry": "Au", "allowed_in": "infrared", "gruneisen_parameter": 0.34, "slope_cm-1_per_GPa": 0.6, "kinetic_energy_and_motion": "O 95%"}, {"frequency_cm-1": 218, "symmetry": "Ag", "allowed_in": "Raman", "gruneisen_parameter": 0.91, "slope_cm-1_per_GPa": 1.6, "kinetic_energy_and_motion": "Ti 56%, O 43%"}, {"frequency_cm-1": 233, "symmetry": "Bu", "allowed_in": "infrared", "gruneisen_parameter": 1.67, "slope_cm-1_per_GPa": 3.1, "kinetic_energy_and_motion": "O 54%, Ti 43%"}, {"frequency_cm-1": 233, "symmetry": "Bg", "allowed_in": "Raman", "gruneisen_parameter": 0.61, "slope_cm-1_per_GPa": 1.1, "kinetic_energy_and_motion": "O 83%, Ti 17%"}, {"frequency_cm-1": 248, "symmetry": "Ag", "allowed_in": "Raman", "gruneisen_parameter": 0.94, "slope_cm-1_per_GPa": 1.9, "kinetic_energy_and_motion": "Ti 54%, O 44%"}, {"frequency_cm-1": 253, "symmetry": "Au", "allowed_in": "infrared", "gruneisen_parameter": 1.15, "slope_cm-1_per_GPa": 2.3, "kinetic_energy_and_motion": "O 78%, Ti 21%"}, {"frequency_cm-1": 258, "symmetry": "Bu", "allowed_in": "infrared", "gruneisen_parameter": 0.8, "slope_cm-1_per_GPa": 1.6, "kinetic_energy_and_motion": "O 67%, Ti 33%"}, {"frequency_cm-1": 264, "symmetry": "Bg", "allowed_in": "Raman", "gruneisen_parameter": 1.03, "slope_cm-1_per_GPa": 2.1, "kinetic_energy_and_motion": "O 66%, Ti 34%"}, {"frequency_cm-1": 272, "symmetry": "Ag", "allowed_in": "Raman", "gruneisen_parameter": 1.04, "slope_cm-1_per_GPa": 2.2, "kinetic_energy_and_motion": "Ti 52%, O 48%"}, {"frequency_cm-1": 279, "symmetry": "Bu", "allowed_in": "infrared", "gruneisen_parameter": 0.97, "slope_cm-1_per_GPa": 2.1, "kinetic_energy_and_motion": "O 55%, Ti 45%"}, {"frequency_cm-1": 285, "symmetry": "Ag", "allowed_in": "Raman", "gruneisen_parameter": 0.54, "slope_cm-1_per_GPa": 1.2, "kinetic_energy_and_motion": "O 85%"}, {"frequency_cm-1": 292, "symmetry": "Au", "allowed_in": "infrared", "gruneisen_parameter": 0.48, "slope_cm-1_per_GPa": 1.1, "kinetic_energy_and_motion": "O 80%, Ti 19%"}, {"frequency_cm-1": 294, "symmetry": "Bu", "allowed_in": "infrared", "gruneisen_parameter": 0.85, "slope_cm-1_per_GPa": 2.0, "kinetic_energy_and_motion": "O 58%, Ti 42%"}, {"frequency_cm-1": 299, "symmetry": "Au", "allowed_in": "infrared", "gruneisen_parameter": 0.8, "slope_cm-1_per_GPa": 1.9, "kinetic_energy_and_motion": "O 82%, Ti 18%"}, {"frequency_cm-1": 299, "symmetry": "Bg", "allowed_in": "Raman", "gruneisen_parameter": 0.73, "slope_cm-1_per_GPa": 1.7, "kinetic_energy_and_motion": "O 91%"}, {"frequency_cm-1": 312, "symmetry": "Ag", "allowed_in": "Raman", "gruneisen_parameter": 1.44, "slope_cm-1_per_GPa": 3.5, "kinetic_energy_and_motion": "O 70%, Ti 29%"}, {"frequency_cm-1": 331, "symmetry": "Bu", "allowed_in": "infrared", "gruneisen_parameter": 0.92, "slope_cm-1_per_GPa": 2.4, "kinetic_energy_and_motion": "O 52%, Ti 48%"}, {"frequency_cm-1": 343, "symmetry": "Ag", "allowed_in": "Raman", "gruneisen_parameter": 1.27, "slope_cm-1_per_GPa": 3.5, "kinetic_energy_and_motion": "O 56%, Ti 44%"}, {"frequency_cm-1": 362, "symmetry": "Bu", "allowed_in": "infrared", "gruneisen_parameter": 1.56, "slope_cm-1_per_GPa": 4.5, "kinetic_energy_and_motion": "O 85%, Ti 15%"}, {"frequency_cm-1": 377, "symmetry": "Ag", "allowed_in": "Raman", "gruneisen_parameter": 1.24, "slope_cm-1_per_GPa": 3.7, "kinetic_energy_and_motion": "O 69%, Ti 31%"}, {"frequency_cm-1": 398, "symmetry": "Ag", "allowed_in": "Raman", "gruneisen_parameter": 0.98, "slope_cm-1_per_GPa": 3.1, "kinetic_energy_and_motion": "O 84%, Ti 16%"}, {"frequency_cm-1": 399, "symmetry": "Bu", "allowed_in": "infrared", "gruneisen_parameter": 0.91, "slope_cm-1_per_GPa": 2.9, "kinetic_energy_and_motion": "O 85%; stretches Ti–O"}, {"frequency_cm-1": 418, "symmetry": "Bu", "allowed_in": "infrared", "gruneisen_parameter": 1.07, "slope_cm-1_per_GPa": 3.5, "kinetic_energy_and_motion": "O 67%, Ti 33%"}, {"frequency_cm-1": 419, "symmetry": "Au", "allowed_in": "infrared", "gruneisen_parameter": 1.83, "slope_cm-1_per_GPa": 6.1, "kinetic_energy_and_motion": "O 89%; stretches Ti–O"}, {"frequency_cm-1": 422, "symmetry": "Ag", "allowed_in": "Raman", "gruneisen_parameter": 0.98, "slope_cm-1_per_GPa": 3.3, "kinetic_energy_and_motion": "O 78%, Ti 22%; stretches Ti–O"}, {"frequency_cm-1": 437, "symmetry": "Bu", "allowed_in": "infrared", "gruneisen_parameter": 1.21, "slope_cm-1_per_GPa": 4.2, "kinetic_energy_and_motion": "O 77%, Ti 23%"}, {"frequency_cm-1": 451, "symmetry": "Bu", "allowed_in": "infrared", "gruneisen_parameter": 1.12, "slope_cm-1_per_GPa": 4.0, "kinetic_energy_and_motion": "O 85%, Ti 15%; stretches Ti–O"}, {"frequency_cm-1": 469, "symmetry": "Ag", "allowed_in": "Raman", "gruneisen_parameter": 0.36, "slope_cm-1_per_GPa": 1.3, "kinetic_energy_and_motion": "O 77%, Ti 23%"}, {"frequency_cm-1": 477, "symmetry": "Ag", "allowed_in": "Raman", "gruneisen_parameter": 0.59, "slope_cm-1_per_GPa": 2.2, "kinetic_energy_and_motion": "O 93%"}, {"frequency_cm-1": 480, "symmetry": "Bu", "allowed_in": "infrared", "gruneisen_parameter": 0.59, "slope_cm-1_per_GPa": 2.2, "kinetic_energy_and_motion": "O 77%, Ti 22%"}, {"frequency_cm-1": 505, "symmetry": "Bu", "allowed_in": "infrared", "gruneisen_parameter": 0.71, "slope_cm-1_per_GPa": 2.8, "kinetic_energy_and_motion": "O 74%, Ti 26%"}, {"frequency_cm-1": 512, "symmetry": "Ag", "allowed_in": "Raman", "gruneisen_parameter": 1.2, "slope_cm-1_per_GPa": 4.9, "kinetic_energy_and_motion": "O 59%, Ti 41%; stretches Ti–O"}, {"frequency_cm-1": 534, "symmetry": "Bg", "allowed_in": "Raman", "gruneisen_parameter": 1.28, "slope_cm-1_per_GPa": 5.4, "kinetic_energy_and_motion": "O 90%; stretches Ti–O"}, {"frequency_cm-1": 534, "symmetry": "Ag", "allowed_in": "Raman", "gruneisen_parameter": 1.04, "slope_cm-1_per_GPa": 4.4, "kinetic_energy_and_motion": "O 69%, Ti 30%; stretches Ti–O"}, {"frequency_cm-1": 540, "symmetry": "Bg", "allowed_in": "Raman", "gruneisen_parameter": 1.9, "slope_cm-1_per_GPa": 8.1, "kinetic_energy_and_motion": "O 95%; stretches Ti–O"}, {"frequency_cm-1": 544, "symmetry": "Au", "allowed_in": "infrared", "gruneisen_parameter": 2.03, "slope_cm-1_per_GPa": 8.7, "kinetic_energy_and_motion": "O 93%; stretches Ti–O"}, {"frequency_cm-1": 603, "symmetry": "Bu", "allowed_in": "infrared", "gruneisen_parameter": 1.71, "slope_cm-1_per_GPa": 8.1, "kinetic_energy_and_motion": "O 96%; stretches Ti–O"}, {"frequency_cm-1": 630, "symmetry": "Ag", "allowed_in": "Raman", "gruneisen_parameter": 1.21, "slope_cm-1_per_GPa": 6.0, "kinetic_energy_and_motion": "O 71%, Ti 29%; stretches Ti–O"}, {"frequency_cm-1": 637, "symmetry": "Au", "allowed_in": "infrared", "gruneisen_parameter": 1.13, "slope_cm-1_per_GPa": 5.7, "kinetic_energy_and_motion": "O 88%; stretches Ti–O"}, {"frequency_cm-1": 645, "symmetry": "Bg", "allowed_in": "Raman", "gruneisen_parameter": 1.13, "slope_cm-1_per_GPa": 5.8, "kinetic_energy_and_motion": "O 90%; stretches Ti–O"}, {"frequency_cm-1": 677, "symmetry": "Bu", "allowed_in": "infrared", "gruneisen_parameter": 0.94, "slope_cm-1_per_GPa": 5.0, "kinetic_energy_and_motion": "O 85%, Ti 15%; stretches Ti–O"}, {"frequency_cm-1": 706, "symmetry": "Ag", "allowed_in": "Raman", "gruneisen_parameter": 1.24, "slope_cm-1_per_GPa": 7.0, "kinetic_energy_and_motion": "O 87%; stretches Ti–O"}, {"frequency_cm-1": 718, "symmetry": "Bu", "allowed_in": "infrared", "gruneisen_parameter": 0.93, "slope_cm-1_per_GPa": 5.3, "kinetic_energy_and_motion": "O 85%; stretches Ti–O"}, {"frequency_cm-1": 769, "symmetry": "Ag", "allowed_in": "Raman", "gruneisen_parameter": 0.74, "slope_cm-1_per_GPa": 4.5, "kinetic_energy_and_motion": "O 83%, Ti 17%; stretches Ti–O"}, {"frequency_cm-1": 865, "symmetry": "Bu", "allowed_in": "infrared", "gruneisen_parameter": 1.22, "slope_cm-1_per_GPa": 8.3, "kinetic_energy_and_motion": "O 86%; stretches Ti–O"}], "bulk_modulus_GPa": 126, "percent_change_of_axes_for_1_percent_of_volume": {"a": 0.59, "b": 0.15, "c": 0.29}}, "ground_state": {"method": "r²SCAN+U", "program": "dft", "energy_above_hull_meV_per_atom": 16, "magnetic_order": "antiferromagnetic"}, "notes_on_the_results": {"notes": ["A separate calculation of its harmonic spectrum, by frozen waves, found no imaginary mode at its own wavevectors."]}, "run_times": {"this_property": ["r²SCAN+U relaxation in a fixed cell, 9 runs (42 atoms, 80 k-points, spin-polarised): from 3.0 min (4 steps) to 8.2 min (7 steps) on 16 vCPUs, summing to 45 min.", "r²SCAN+U finite-difference Γ-point phonons with their ground state, 3 runs (42 atoms, 48 k-points, spin-polarised): 50 to 56 min each on 16 vCPUs (AMD EPYC), summing to 2.7 h.", "Together these used 55 vCPU-hours."]}}